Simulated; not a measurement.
{"title": "SiHCl₃(g) → SiCl₃* + H*, at the two atoms of one dimer (bare Ge and bare Ge) on otherwise H-covered Si(001)-2×1", "sort": "dissociative adsorption", "process": "epitaxy on Si from the vapour, or its doping, pretreatment or contamination", "equation": "SiHCl₃(g) → SiCl₃* + H*", "surface": "H-covered Si(001)-2×1: rows of dimers, eight to a cell. Each dangling bond bears H, except at the reacting site. The site is the two atoms of one dimer (Ge and Ge), which are bare. What it costs to uncover a site isn't counted. In the equation, * marks a group on the surface.", "molecules": ["trichlorosilane"], "series": [{"series": "dissociative adsorption, as the reaction changes (crystal: Si; face: (001)-2×1; cover of the other sites: H; at the two atoms of one dimer (bare Ge and bare Ge))", "what_changes": "the reaction", "here": "SiHCl₃(g) → SiCl₃* + H*"}, {"series": "dissociative adsorption, as the site's atoms change (reaction: SiHCl₃(g) → SiCl₃* + H*; crystal: Si; face: (001)-2×1; cover of the other sites: H; site: the two atoms of one dimer)", "what_changes": "the site's atoms", "here": "at the two atoms of one dimer (bare Ge and bare Ge)"}, {"series": "dissociative adsorption, as the cover of the other sites changes (reaction: SiHCl₃(g) → SiCl₃* + H*; crystal: Si; face: (001)-2×1; at the two atoms of one dimer (bare Ge and bare Ge))", "what_changes": "the cover of the other sites", "here": "H"}], "method": {"slab": "The slab has 7 atomic layers, and was built at the bulk's r²SCAN+rVV10 lattice constants. Its lowest two layers are held, as is the underside's ending of H. The top's reconstruction and cover were chosen, and weren't tested against others. For this record DFT relaxed all but the 64 held atoms of the slab's 158 (Ge₂Si₁₁₀H₄₆), in a periodic cell of 15.37 by 15.37 Å at 90° (2.36 nm²) that is 25 Å high.", "dft": "Plane-wave PAW DFT in our DFT code, with a cutoff of 510 eV (around which the plane waves fade out), the single k-point (0.25, 0.25), Gaussian smearing of 0.02 eV and a dipole correction. Each gas is one molecule in a box, at the same cutoff. Structures were converged on r²SCAN+rVV10's own forces, to 0.03 eV/Å unless a doubt says otherwise, by our optimiser, in which a learned potential only chooses the next point. Each energy is then a single point with a search for lower electronic states, magnetic ones included. The values in HSE06-D3(BJ), rev-vdW-DF2, RPBE and ωB97M-V are such single points on r²SCAN+rVV10's structures, and not those methods' own minima or saddles. RPBE has no dispersion term, so can put a state that dispersion binds, as it does a large adsorbed molecule, far too high.", "search": "Paths were searched with the potential PET-MAD (PET-MAD-S 1.6, learned from r²SCAN without spin), with D3(BJ) added. From 2 choices of reacting atoms it relaxed 98 poses with the bonds half made, tried to climb from 5 of them to saddles, and drove the bonds from 10 other starts, and found 8 paths, repeats included. 2 of the lowest paths were then tried in DFT. The record gives one that runs downhill from the gas if there is one, and otherwise the lowest, preferring those without side reactions. Each saddle has a negative curvature in DFT, and was followed down on both sides. A lower path, or another reaction altogether, may exist. Any barrier between the gas and the path's start wasn't searched for in DFT.", "zero_point_terms": "They are harmonic, from the vibrations of 11 atoms at and around the reacting bonds, with all the others held. Each is for r²SCAN+rVV10's own states, and needn't suit a method whose value is between others.", "warnings": "The optimiser's points go through the program's interface for dynamics, which can warn of a trajectory's energy whenever the search jumps to an unrelated structure. A real change of electronic state at a given structure shows against its single point, and is then listed as a doubt."}, "known_errors": ["This sort of step missed our check against measurements. Against 3 measured activation energies of hydrides' and HCl's sticking on Si(001) and Ge(001), with zero-point terms added and the lowest of our mechanisms for each, r²SCAN+rVV10 was off by 0.33 eV on average (98% of their mean size), and too low in each. On the same structures the error was 0.26 eV (77%) in HSE06-D3(BJ), 0.21 eV (62%) in rev-vdW-DF2, 0.19 eV (57%) in RPBE. An apparent activation energy of sticking is only a rough measure of the saddle's energy from the gas.", "In 94 random steps of this kind, a second search with two to four times the tries found a path more than 0.1 eV lower, or one with no barrier, in 6, where barriers averaged 1.0 eV. Six slower ones hadn't ended, and neither search can find a mechanism that wasn't among its routes.", "On our structures, mostly of non-metals, VASP's single points repeated 133 of r²SCAN+rVV10's barriers to 0.008 eV on average (1% of their mean size), and 159 reaction energies to 0.012 eV (1%). A finer k-mesh moved such values by under 0.01 eV on average (under 1%), and by 0.17 eV at most.", "Energies are electronic ones, extrapolated to no smearing, with no zero-point, thermal or entropy terms and no spin–orbit coupling. They hold for this slab and coverage, and the slab's size wasn't varied for this case."], "reacting_bonds": {"site_and_mechanism": "SiCl₃ goes to a surface Ge atom and H to the other", "bonds_to_form": ["Si159–Ge12", "H163–Ge11"], "bonds_to_break": ["Si159–H163"]}, "outcome": "One saddle was found on the path.", "values": [{"quantity": "barrier", "definition": "The energy of the saddle less that of the adsorbed complex. The path itself starts 0.03 eV above the latter, and no barrier between those two was calculated.", "eV": {"r²SCAN+rVV10": 0.51, "HSE06-D3(BJ)": 0.57, "rev-vdW-DF2": 0.59, "RPBE": 0.55, "ωB97M-V": 0.68}, "agreement": "The slab's 4 methods with dispersion span 0.17 eV, or 33% of r²SCAN+rVV10's value.", "zero_point_term_to_add_eV": {"r²SCAN+rVV10": -0.03}}, {"quantity": "saddle's energy from the gas", "definition": "The energy of the saddle less that of the reactants apart. It's negative where the saddle lies below the gas's level.", "eV": {"r²SCAN+rVV10": 0.16, "HSE06-D3(BJ)": 0.03, "rev-vdW-DF2": 0.23, "RPBE": 0.91, "ωB97M-V": 0.24}, "agreement": "The slab's 4 methods with dispersion agree on the sign, and span 0.21 eV, or 131% of r²SCAN+rVV10's value. RPBE, without dispersion, has the same sign as r²SCAN+rVV10.", "zero_point_term_to_add_eV": {"r²SCAN+rVV10": -0.03}}, {"quantity": "reverse barrier", "definition": "The energy of the saddle less that of the path's end.", "eV": {"r²SCAN+rVV10": 2.16, "HSE06-D3(BJ)": 2.22, "rev-vdW-DF2": 1.93, "RPBE": 1.85, "ωB97M-V": 2.4}, "agreement": "The slab's 4 methods with dispersion span 0.47 eV, or 22% of r²SCAN+rVV10's value.", "zero_point_term_to_add_eV": {"r²SCAN+rVV10": -0.03}}, {"quantity": "largest rise", "definition": "Each method's own largest rise from one state to a later one, between the reactants and the products, among the states that it calculated. In r²SCAN+rVV10 it's from the adsorbed complex to the saddle.", "eV": {"r²SCAN+rVV10": 0.51, "HSE06-D3(BJ)": 0.57, "rev-vdW-DF2": 0.59, "RPBE": 0.91, "ωB97M-V": 0.68}, "agreement": "The slab's 4 methods with dispersion span 0.17 eV, or 33% of r²SCAN+rVV10's value.", "zero_point_term_to_add_eV": {"r²SCAN+rVV10": -0.03}}, {"quantity": "adsorption energy", "definition": "The energy of the adsorbed complex less that of the reactants apart. It's negative where the gas binds, before it reacts. Only places near the reacting sites were searched.", "eV": {"r²SCAN+rVV10": -0.35, "HSE06-D3(BJ)": -0.54, "rev-vdW-DF2": -0.35, "RPBE": 0.36, "ωB97M-V": -0.45}, "agreement": "The slab's 4 methods with dispersion agree on the sign, and span 0.19 eV, or 54% of r²SCAN+rVV10's value. RPBE, without dispersion, has the opposite sign to r²SCAN+rVV10.", "zero_point_term_to_add_eV": {"r²SCAN+rVV10": 0.0}}, {"quantity": "reaction energy", "definition": "The energy of the path's end less that of the reactants apart. It's negative where the step releases energy. The product is the minimum in which this path ends, and may not be the lowest.", "eV": {"r²SCAN+rVV10": -2.0, "HSE06-D3(BJ)": -2.19, "rev-vdW-DF2": -1.7, "RPBE": -0.93, "ωB97M-V": -2.17}, "agreement": "The slab's 4 methods with dispersion agree on the sign, and span 0.49 eV, or 24% of r²SCAN+rVV10's value. RPBE, without dispersion, has the same sign as r²SCAN+rVV10.", "zero_point_term_to_add_eV": {"r²SCAN+rVV10": 0.0}}], "rate_constants": {"about": "log₁₀ of rates in s⁻¹ over one saddle at one site, by harmonic transition-state theory. Each takes its method's energies, and r²SCAN+rVV10's quantum vibrations of the atoms that the zero-point terms cover, with those under 50 cm⁻¹ raised to that. The spread is that of the methods with dispersion. It isn't the whole error, since tunnelling, other paths, anharmonic motion and the other atoms' entropy are left out. None is given where a barrier is too low for the theory, or from a molecule that the method binds by under 3kT. They haven't been checked against measurements, and aren't rates of growth or etching.", "tables": [{"of": "From the gas over the saddle. It's for a free site and an ideal gas at 1 Torr, and holds while adsorbed molecules mostly desorb again. None is given where they would mostly fill the site.", "rates": [{"celsius": 400, "log10_per_second": {"r²SCAN+rVV10": -0.4, "HSE06-D3(BJ)": 0.5, "rev-vdW-DF2": -1.0, "RPBE": -6.0, "ωB97M-V": -1.0}, "spread_in_decades": 1.5}, {"celsius": 600, "log10_per_second": {"r²SCAN+rVV10": 0.0, "HSE06-D3(BJ)": 0.8, "rev-vdW-DF2": -0.4, "RPBE": -4.3, "ωB97M-V": -0.4}, "spread_in_decades": 1.2}, {"celsius": 800, "log10_per_second": {"r²SCAN+rVV10": 0.3, "HSE06-D3(BJ)": 0.9, "rev-vdW-DF2": 0.0, "RPBE": -3.2, "ωB97M-V": 0.0}, "spread_in_decades": 0.9}, {"celsius": 1000, "log10_per_second": {"r²SCAN+rVV10": 0.6, "HSE06-D3(BJ)": 1.1, "rev-vdW-DF2": 0.3, "RPBE": -2.4, "ωB97M-V": 0.3}, "spread_in_decades": 0.8}]}, {"of": "From the adsorbed complex over the saddle. The molecule can desorb instead, so this doesn't rank gases by how readily they react.", "rates": [{"celsius": 400, "log10_per_second": {"r²SCAN+rVV10": 8.3, "HSE06-D3(BJ)": 7.8, "rev-vdW-DF2": 7.7, "RPBE": null, "ωB97M-V": 7.0}, "spread_in_decades": 1.3}, {"celsius": 600, "log10_per_second": {"r²SCAN+rVV10": 9.1, "HSE06-D3(BJ)": 8.7, "rev-vdW-DF2": 8.7, "RPBE": null, "ωB97M-V": 8.1}, "spread_in_decades": 1.0}, {"celsius": 800, "log10_per_second": {"r²SCAN+rVV10": 9.6, "HSE06-D3(BJ)": 9.3, "rev-vdW-DF2": 9.3, "RPBE": null, "ωB97M-V": 8.8}, "spread_in_decades": 0.8}, {"celsius": 1000, "log10_per_second": {"r²SCAN+rVV10": 10.0, "HSE06-D3(BJ)": 9.7, "rev-vdW-DF2": 9.7, "RPBE": null, "ωB97M-V": 9.3}, "spread_in_decades": 0.7}]}, {"of": "Backwards from the path's end over the saddle.", "rates": [{"celsius": 400, "log10_per_second": {"r²SCAN+rVV10": -3.0, "HSE06-D3(BJ)": -3.4, "rev-vdW-DF2": -1.3, "RPBE": -0.6, "ωB97M-V": -4.8}, "spread_in_decades": 3.5}, {"celsius": 600, "log10_per_second": {"r²SCAN+rVV10": 0.7, "HSE06-D3(BJ)": 0.3, "rev-vdW-DF2": 2.0, "RPBE": 2.5, "ωB97M-V": -0.7}, "spread_in_decades": 2.7}, {"celsius": 800, "log10_per_second": {"r²SCAN+rVV10": 3.0, "HSE06-D3(BJ)": 2.7, "rev-vdW-DF2": 4.1, "RPBE": 4.5, "ωB97M-V": 1.9}, "spread_in_decades": 2.2}, {"celsius": 1000, "log10_per_second": {"r²SCAN+rVV10": 4.6, "HSE06-D3(BJ)": 4.3, "rev-vdW-DF2": 5.5, "RPBE": 5.8, "ωB97M-V": 3.6}, "spread_in_decades": 1.9}]}]}, "states": {"about": "All of these are r²SCAN+rVV10's, unless a key names another method. An atom's number is its place in the cell, and a bonded neighbour is any atom within about 1.3 times the sum of the covalent radii, which at a saddle can be a mere contact. Energies count from the surface before the step, with any arriving gas far away. An imaginary wavenumber is from DFT's curvature along a direction that the optimiser's model gave, so its size is a lower limit. Stiff vibrations are the harmonic ones above 1300 cm⁻¹, of the atoms around the reacting bonds alone. Bader's charges are left out where their basins were doubtful, and on a slab with covalent bonds between like atoms, where their signs can mislead. Löwdin's are on another scale, and are too positive by the electrons that their orbitals miss, as their mean shows. A slab's gap and edges are those of the whole thin slab at its k-points, surface states and underside included, so they aren't the material's own. Those points omit Γ, so they can overstate even the slab's gap, and serve only to compare states. Where a molecule has no bound empty level, its LUMO is a state of its box. The dipole is the whole cell's, and is positive where its positive end is on top.", "in_order": [{"state": "the surface before the step", "is": "a minimum", "bonded_neighbours_Å": {"Ge11": "Si23 2.38, Si27 2.38, Ge12 2.48", "Ge12": "Si24 2.47, Si28 2.47, Ge11 2.48"}, "loewdin_charges_e": {"Ge11": 0.19, "Ge12": -0.16, "mean of all atoms": 0.04}, "gap_eV": {"r²SCAN+rVV10": 1.22, "HSE06-D3(BJ)": 1.64}, "band_edges_from_the_vacuum_eV": {"r²SCAN+rVV10": {"highest_filled": -5.28, "lowest_empty": -4.06}, "HSE06-D3(BJ)": {"highest_filled": -5.48, "lowest_empty": -3.83}}, "dipole_e_Å": 0.16}, {"state": "the arriving gas", "is": "a molecule of SiHCl₃", "lengths_Å": {"Si159–H163": 1.47}, "stiff_vibrations_per_cm": [2303], "bonded_neighbours_Å": {"Si159": "H163 1.47, Cl162 2.03, Cl160 2.03, Cl161 2.03", "H163": "Si159 1.47"}, "loewdin_charges_e": {"Si159": 1.09, "H163": -0.08, "mean of all atoms": 0.07}, "homo_lumo_gap_eV": {"r²SCAN+rVV10": 7.45, "HSE06-D3(BJ)": 8.21}}, {"state": "the adsorbed complex", "is": "a minimum off the path, the lowest that was found with the gas whole, which may lie at another site", "energy_eV": -0.35, "lengths_Å": {"Si159–H163": 1.49, "H163–Ge11": 2.24, "Si159–Ge11": 3.57}, "stiff_vibrations_per_cm": [2092], "bonded_neighbours_Å": {"Ge11": "Si23 2.39, Si27 2.39, Ge12 2.49", "Si159": "H163 1.49, Cl161 2.02, Cl162 2.02, Cl160 2.03", "H163": "Si159 1.49"}, "loewdin_charges_e": {"Ge11": 0.16, "Si159": 1.09, "H163": -0.11, "mean of all atoms": 0.04}, "gap_eV": {"r²SCAN+rVV10": 1.3, "HSE06-D3(BJ)": 1.71}, "dipole_e_Å": 0.25}, {"state": "the path's start", "is": "a minimum", "energy_eV": -0.32, "lengths_Å": {"Si159–Ge12": 4.19, "H163–Ge11": 2.21, "Si159–H163": 1.49}}, {"state": "the saddle", "is": "a saddle", "energy_eV": 0.16, "lengths_Å": {"Si159–Ge12": 2.9, "H163–Ge11": 1.79, "Si159–H163": 1.59}, "angles_deg": {"H163–Si159–Ge12": 78, "Si159–H163–Ge11": 126}, "imaginary_wavenumber_per_cm": 101, "stiff_vibrations_per_cm": [1499], "bonded_neighbours_Å": {"Ge11": "H163 1.79, Si27 2.38, Si23 2.38, Ge12 2.49", "Ge12": "Si24 2.44, Si28 2.44, Si159 2.90, Ge11 2.49", "Si159": "H163 1.59, Cl162 2.04, Cl161 2.05, Cl160 2.09, Ge12 2.90", "H163": "Si159 1.59, Ge11 1.79"}, "loewdin_charges_e": {"Ge11": 0.17, "Ge12": -0.21, "Si159": 1.03, "H163": -0.08, "mean of all atoms": 0.04}, "gap_eV": {"r²SCAN+rVV10": 1.52, "HSE06-D3(BJ)": 1.94}, "dipole_e_Å": -0.09}, {"state": "the path's end", "is": "a minimum", "energy_eV": -2.0, "lengths_Å": {"Si159–Ge12": 2.37, "H163–Ge11": 1.53, "Si159–H163": 3.96}, "stiff_vibrations_per_cm": [2075], "bonded_neighbours_Å": {"Ge11": "H163 1.53, Si23 2.39, Si27 2.39, Ge12 2.49", "Ge12": "Si159 2.37, Si28 2.39, Si24 2.40, Ge11 2.49", "Si159": "Cl162 2.05, Cl160 2.05, Cl161 2.06, Ge12 2.37", "H163": "Ge11 1.53"}, "loewdin_charges_e": {"Ge11": 0.07, "Ge12": -0.11, "Si159": 0.94, "H163": -0.01, "mean of all atoms": 0.04}, "gap_eV": {"r²SCAN+rVV10": 1.99, "HSE06-D3(BJ)": 2.44}, "dipole_e_Å": 0.0}]}, "structures": {"about": "Positions in Å of the reacting groups and the atoms that hold them, with the vacuum along +z. The slab is periodic in its plane, so two bonded atoms may be printed a cell apart. The minima and saddles are r²SCAN+rVV10's.", "the path's start": "Ge11 8.73 7.69 14.67; Ge12 11.11 7.69 15.40; Si23 7.78 5.70 13.74; Si24 11.43 5.82 13.81; Si27 7.78 9.67 13.75; Si28 11.43 9.55 13.82; Si159 7.85 7.69 18.02; Cl160 6.06 7.68 18.97; Cl161 8.89 9.36 18.47; Cl162 8.90 6.03 18.49; H163 7.57 7.68 16.56", "the saddle": "Ge11 8.59 7.69 14.68; Ge12 11.00 7.69 15.27; Si23 7.77 5.66 13.74; Si24 11.44 5.79 13.82; Si27 7.77 9.71 13.73; Si28 11.44 9.59 13.81; Si159 9.30 7.72 17.61; Cl160 7.67 7.79 18.92; Cl161 10.24 9.46 18.12; Cl162 10.11 5.92 18.11; H163 8.22 7.72 16.43", "the path's end": "Ge11 8.34 7.69 15.02; Ge12 10.83 7.70 15.00; Si23 7.79 5.73 13.76; Si24 11.44 5.73 13.78; Si27 7.78 9.64 13.76; Si28 11.42 9.66 13.75; Si159 11.69 8.00 17.19; Cl160 10.27 8.88 18.38; Cl161 13.30 9.28 17.16; Cl162 12.30 6.26 18.08; H163 7.80 7.69 16.46"}, "run_times": ["relaxations with the learned potential PET-MAD and D3(BJ) (158 atoms): 49 s on 8 vCPUs (AMD EPYC).", "search for the step's paths with the learned potential PET-MAD and D3(BJ) (163 atoms): 2,689 s on 16 vCPUs (AMD EPYC).", "r²SCAN+rVV10 relaxation in our DFT code, with the learned potential PET-MAD choosing the steps, 4 runs (158 to 163 atoms): 53 to 159 s each on 16 vCPUs (AMD EPYC).", "r²SCAN+rVV10 single point in our DFT code, with a search for lower electronic states, 7 runs (158 to 163 atoms): 80 to 163 s each on 16 vCPUs (AMD EPYC, Intel Xeon).", "r²SCAN+rVV10 relaxation of a molecule in our DFT code, with the learned potential PET-MAD choosing the steps (5 atoms): 15 s on 8 vCPUs (AMD EPYC).", "r²SCAN+rVV10 single point of a molecule in our DFT code, with a search for lower electronic states (5 atoms): 18 s on 8 vCPUs (AMD EPYC).", "r²SCAN+rVV10 search for saddles and their ends in our DFT code, with the learned potential PET-MAD choosing the steps (163 atoms): 853 s on 16 vCPUs (AMD EPYC).", "rev-vdW-DF2 single point of a molecule in our DFT code, with a search for lower electronic states (5 atoms): 12 s on 8 vCPUs (AMD EPYC).", "RPBE single point of a molecule in our DFT code, with a search for lower electronic states (5 atoms): 7 s on 8 vCPUs (AMD EPYC).", "HSE06-D3(BJ) single point of a molecule in our DFT code, with a search for lower electronic states (5 atoms): 16 s on 8 vCPUs (AMD EPYC).", "ωB97M-V single point of a molecule in our DFT code, with a search for lower electronic states (5 atoms): 86 s on 8 vCPUs (AMD EPYC).", "rev-vdW-DF2 single point in our DFT code, with a search for lower electronic states (158 atoms): 59 s on 16 vCPUs (AMD EPYC).", "RPBE single point in our DFT code, with a search for lower electronic states (158 atoms): 41 s on 16 vCPUs (AMD EPYC).", "HSE06-D3(BJ) single point in our DFT code, with a search for lower electronic states (158 atoms): 26 s on one H200.", "ωB97M-V single point in our DFT code, with a search for lower electronic states (158 atoms): 66 s on one H200.", "rev-vdW-DF2 single points on 3 structures in our DFT code, with a search for lower electronic states (163 atoms): 275 s on 16 vCPUs (AMD EPYC).", "RPBE single points on 3 structures in our DFT code, with a search for lower electronic states (163 atoms): 208 s on 16 vCPUs (AMD EPYC).", "HSE06-D3(BJ) single points on 3 structures in our DFT code, with a search for lower electronic states (163 atoms): 67 s on one H200.", "ωB97M-V single points on 3 structures in our DFT code, with a search for lower electronic states (163 atoms): 211 s on one H200.", "r²SCAN+rVV10 force constants by finite differences in our DFT code, 4 runs (158 to 163 atoms): 310 to 1,424 s each on 16 vCPUs (AMD EPYC, Intel Xeon).", "r²SCAN+rVV10 force constants by finite differences in our DFT code (5 atoms): 65 s on 8 vCPUs (AMD EPYC)."]}